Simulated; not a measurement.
{"formula": "NaLaBr4", "space_group": "P2/c", "property": "Bader charges", "method": {"name": "r²SCAN+rVV10, with Bader's analysis of the density", "program": "our DFT code", "known_error": "In our tests on over 100 crystals, our DFT code's and VASP's mean charges of an element differed by 0.01 e in the median, and by about 0.3 e at most, in perchlorates, where our DFT code's match a calculation with all the electrons."}, "notes": ["A Bader charge is not an oxidation state: in a salt it's usually smaller, and in an alloy it also counts how the atoms share the space.", "Our own script averages the atoms' charges, and gives any maximum of the density on a bond between two like atoms of a non-metal or metalloid to those atoms.", "The remaining notes are on the crystal's structure and ground state.", "The gap of a halide in r²SCAN+rVV10 is typically 25 to 35% too narrow, by our tests."], "values": {"mean_charges_e": {"Na": 0.88, "La": 2.04, "Br": -0.73}, "mean_basin_volumes_Å3": {"Na": 9.5, "La": 22.1, "Br": 42.0}}, "structure": {"cell": {"a": 6.821, "b": 8.09, "c": 7.308, "beta": 88.61}, "sites": [["Na", "2e", 0, 0.1458, 0.25], ["La", "2f", 0.5, 0.6766, 0.25], ["Br", "4g", 0.2427, 0.1032, 0.5658], ["Br", "4g", 0.2584, 0.4013, 0.082]], "relaxed_in": "r²SCAN+rVV10", "starting_structure": "a calculated one, made by putting other elements into a structure from the Materials Project or the Crystallography Open Database and relaxing it with the learned potential PET-OMat"}, "ground_state": {"method": "r²SCAN+rVV10", "program": "our DFT code", "energy_above_hull_meV_per_atom": 77, "magnetic_order": "none"}, "run_times": {"this_property": ["Our DFT code, r²SCAN+rVV10 single point with Bader charges (12 atoms, 96 k-points): 11 s on 16 vCPUs (Intel Xeon)."]}}